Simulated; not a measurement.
{"formula": "FeOF", "space_group": "P4_12_12", "property": "effective masses", "method": {"name": "r²SCAN+U without spin–orbit coupling or phonons, as the bare bands' conductivity masses, averaged over each edge's carriers at 300 K", "program": "The DFT code and BoltzTraP2 26.3.1"}, "notes": ["A carrier's mass is the harmonic mean over directions.", "The distance to the next band is the least at one k-point, among the states within 0.1 eV of the edge.", "The moments are held in their order, which a real crystal may have lost at 300 K. Another order, even of nearly the same energy, can halve or double a heavy mass.", "These masses can depend strongly on the U, and with the same U two codes differed by a quarter in one of our tests. Real carriers in such a crystal may hop as small polarons, which are left out.", "Coordinates of k are in the reciprocal axes of the conventional cell.", "The remaining notes are on the crystal's structure and ground state.", "In our tests on oxides, the gap in r²SCAN with a U missed measured ones by 0.5 eV on average, and was about as often too wide as too narrow.", "r²SCAN+U can choose the wrong magnetic order, or give one to a crystal that really has none."], "caution": "Some of these results are doubtful; see the notes after them.", "values": {"electron_mass_mₑ": 4.3, "electron_masses_by_direction_mₑ": {"in the ab plane": 26, "along c": 1.6}, "electron_density_of_states_mass_mₑ": 8.9, "effective_density_of_conduction_states_at_300_K_per_cm3": 6.7e+20, "conduction_bottom_at": "Γ", "distance_to_the_next_conduction_band_of_its_spin_eV": 0.02, "hole_mass_mₑ": 2.9, "hole_masses_by_direction_mₑ": {"in the ab plane": 6.8, "along c": 1.4}, "hole_density_of_states_mass_mₑ": 7.9, "effective_density_of_valence_states_at_300_K_per_cm3": 5.6e+20, "valence_top_at": "near k = (0.33, 0.17, 0)", "distance_to_the_next_valence_band_of_its_spin_eV": 0.16}, "structure": {"cell": {"a": 4.74, "c": 5.95}, "sites": [["Fe", "4a", 0.0428, 0.0428, 0], ["O", "4a", 0.3197, 0.3197, 0], ["F", "4a", 0.7047, 0.7047, 0]], "relaxed_in": "r²SCAN+U (U = 2.5 eV on Fe)", "starting_structure": "a calculated one from the Materials Project"}, "ground_state": {"method": "r²SCAN+U", "program": "dft", "energy_above_hull_meV_per_atom": 26, "magnetic_order": "antiferromagnetic"}, "notes_on_the_results": {"notes": ["The remaining notes are on the crystal's structure and ground state.", "Another structure of this formula, one from the Materials Project in space group P4_2/m, lies 24 meV per atom below the crystal."], "on_the_method": {"known_error": "We have no test on magnets or on bands as narrow as its electrons', whose masses depend strongly on the functional and the U, and whose real carriers often hop as small polarons."}}, "run_times": {"this_property": ["r²SCAN+U single point with band energies, 5 runs (12 atoms, 288 k-points, spin-polarised): from 9 s (bands at 75 k-points) to 2.0 min (bands at 283 k-points) on 16 vCPUs, summing to 3.8 min.", "r²SCAN+U single point with band energies (12 atoms, 288 k-points, bands at 1 k-point, spin-polarised): 42 s on 4 vCPUs (Intel Xeon).", "BoltzTraP2, band interpolation and Boltzmann transport (12 atoms, 16 bands, 584 irreducible k-points): 16 s on 4 vCPUs (AMD EPYC).", "Together these used 64 vCPU-minutes."]}}